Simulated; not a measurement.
{"formula": "Rh2AuSi4", "space_group": "R-3m", "property": "relaxed structure and formation energy", "method": {"name": "r²SCAN", "program": "dft", "known_error": "On alloys and other crystals with few anions or none in our tests, it missed measured formation enthalpies by 0.05 eV per atom and volumes by 1.5% on average. Its competing phases and elements may have used any of our builds. Put on one zero, their energies agreed within 0.13 meV per atom in nine of ten, but about one magnetic run in fifty ended in another state."}, "notes": ["A learned potential took the relaxation's first steps, and DFT finished it. No distortion of lower symmetry was looked for, except any that an order of spins or orbitals brings, so the crystal may be unstable against one.", "The values with spin–orbit coupling rest on a further run, with no atom moved. All the others leave it out.", "The hull is built from a list of measured and predicted phases of these elements, in the same method. Most of those were relaxed by a learned potential and then loosely by DFT, which in a few left the potential's cell as it was.", "In our tests the cohesive energies of 22 transition metals missed by 0.4 eV per atom on average, and a compound carries its elements' errors in proportion.", "The states at the Fermi level are averaged over about 0.1 eV.", "A label such as Si1 counts that element's sites, in the structure's order.", "The formation energy is relative to fcc Rh, fcc Au and diamond Si.", "Our list of phases has no other structure of this formula, so none was compared."], "structure": {"cell": {"a": 3.811, "c": 26.169}, "sites": [["Rh", "6c", 0, 0, 0.1018], ["Au", "3a", 0, 0, 0], ["Si", "6c", 0, 0, 0.1939], ["Si", "6c", 0, 0, 0.3927]], "relaxed_in": "r²SCAN", "before_relaxation": {"source": "a guess, made by putting other elements into a known structure and scaling its cell", "space_group": "R-3m", "cell": {"a": 3.837, "c": 25.337}, "sites": [["Rh", "6c", 0, 0, 0.0982], ["Au", "3a", 0, 0, 0], ["Si", "6c", 0, 0, 0.1983], ["Si", "6c", 0, 0, 0.3877]]}}, "values": {"formation_energy_eV_per_atom": -0.384, "energy_above_hull_meV_per_atom": 112, "cohesive_energy_eV_per_atom": 5.1, "band_gap_eV": 0.0, "states_at_fermi_level_per_eV_per_atom": 0.32, "unenhanced_sommerfeld_coefficient_mJ_per_K2_per_mol_of_atoms": 0.75, "density_g_per_cm3": 7.8, "volume_Å3_per_atom": 15.67, "magnetic_order": "none", "formation_energy_with_spin_orbit_eV_per_atom": -0.39, "band_gap_with_spin_orbit_eV": 0.0, "states_at_fermi_level_with_spin_orbit_per_eV_per_atom": 0.32, "dimensions_of_bonding": 3, "is_polar": false, "nearest_neighbours_Å": {"Rh–Si": 2.41, "Rh–Au": 2.67}, "neighbours": {"Rh": "7 Si (4 at 2.41 and 3 at 2.47 Å) and 1 Au at 2.67 Å", "Au": "2 Rh at 2.67 Å and 6 Si at 2.69 Å", "Si1": "4 Rh at 2.41 Å and 3 Si at 2.62 Å", "Si2": "3 Rh at 2.47 Å and 3 Au at 2.69 Å"}, "shortest_distances_of_other_pairs_Å": {"Rh–Rh": 3.81, "Au–Au": 3.81}, "lowest_mixture_of_other_formulas": [{"formula": "Rh3Si4", "space_group": "Pnma", "share_of_atoms": 0.667, "formation_energy_eV_per_atom": -0.739, "structure_is_from": "the Materials Project"}, {"formula": "Au4Si", "space_group": "I-42m", "share_of_atoms": 0.179, "formation_energy_eV_per_atom": -0.019, "structure_is_from": "OQMD"}, {"formula": "Si", "share_of_atoms": 0.155}], "energy_above_that_mixture_meV_per_atom": 112}, "notes_on_the_results": {"notes": ["No lower state came from starting with parallel spins."]}, "run_times": {"relaxation_and_ground_state": ["The learned potential PET-MAD, first guess at the structure, which DFT may not use (7 atoms): 17 s on 4 vCPUs (AMD EPYC).", "r²SCAN single point, 5 runs (7 atoms): from 7 s (100 k-points, spin-polarised) to 13 s (968 k-points) on 4 vCPUs (AMD EPYC), summing to 50 s.", "r²SCAN relaxation (7 atoms, 432 k-points, 5 steps): 13 s on 4 vCPUs (AMD EPYC).", "r²SCAN single point with band energies (7 atoms, 400 k-points, bands at 276 k-points): 8 s on 16 vCPUs (AMD EPYC).", "r²SCAN single point with density of states (7 atoms, 200 k-points, 1,600-point k-mesh for the density of states): 11 s on 4 vCPUs (AMD EPYC).", "r²SCAN+SOC single point with density of states (7 atoms, 200 k-points, 1,600-point k-mesh for the density of states): 14 s on 16 vCPUs (AMD EPYC).", "Together these used 12 vCPU-minutes."]}}